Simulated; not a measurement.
{"title": "Ligand's removal by adsorbed hydrogen, on bare Pt(111): first MeOH dissociates at a bond to H; and in this step the two parts join again and leave", "sort": "ligand's removal by adsorbed hydrogen", "process": "Steps of this sort occur in the reducing step of a metal's deposition. These molecules and this surface are one of many combinations that were calculated for comparison, and need not be a working process.", "equation": "OMe* + H* → MeOH", "notation": "A star marks what is bound to the surface.", "surface": "bare Pt(111), carrying the product of MeOH → OMe* + H*", "molecules": ["MeOH, methanol"], "series": [{"series": "on several surfaces: first MeOH dissociates at a bond to H; and in this step the two parts join again and leave", "what_changes": "the surface", "here": "bare Pt(111)"}, {"series": "on bare Pt(111): first HL dissociates at a bond to H; and in this step the two parts join again and leave", "what_changes": "the ligand L", "here": "OMe"}], "method": {"slab": "The slab was cut from the bulk crystal, with 4 atomic layers. The lowest 2 are held at the bulk's places. The cell has r²SCAN+rVV10's own lattice constants. For this record DFT relaxed all but the 32 held atoms of the slab's 70 (Pt₆₄CH₄O), in a periodic cell of 11.10 by 11.10 Å at 120° (1.07 nm²) that is 22.5 Å high.", "dft": "Plane-wave PAW DFT in our DFT code, with a cutoff of 570 eV (around which the plane waves fade out), a 3×3 mesh of k-points centred on Γ, Gaussian smearing of 0.2 eV and a dipole correction. Each gas is one molecule in a box, at the same cutoff. Structures were converged on r²SCAN+rVV10's own forces, to 0.03 eV/Å unless a doubt says otherwise, by our optimiser, in which a learned potential only chooses the next point. Each energy is then a single point with a search for lower electronic states, magnetic ones included. The values in rev-vdW-DF2 and RPBE are such single points on r²SCAN+rVV10's structures, and not those methods' own minima or saddles. RPBE has no dispersion term, so can put a state that dispersion binds, as it does a large adsorbed molecule, far too high.", "search": "Paths were searched with the potential PET-MAD (PET-MAD-S 1.6, learned from r²SCAN without spin), with D3(BJ) added. From 1 choice of reacting atoms it relaxed 197 poses with the bonds half made, tried to climb from 9 of them to saddles, and drove the bonds from 20 other starts, and found 27 paths, repeats included. A second learned potential made 127 further searches for saddles. 2 of the lowest paths were then tried in DFT. The record gives one that runs downhill from the gas if there is one, and otherwise the lowest, preferring those without side reactions. Each saddle has a negative curvature in DFT, and was followed down on both sides. A lower path, or another reaction altogether, may exist.", "zero_point_terms": "They are harmonic, from the vibrations of 10 atoms at and around the reacting bonds, with all the others held. Each is for r²SCAN+rVV10's own states, and needn't suit a method whose value is between others.", "warnings": "The optimiser's points go through the program's interface for dynamics, which can warn of a trajectory's energy whenever the search jumps to an unrelated structure. A real change of electronic state at a given structure shows against its single point, and is then listed as a doubt."}, "known_errors": ["Too few measurements were found to check this sort of step. Against the barrier to H₂'s desorption from Cu(111), derived from experiments, r²SCAN+rVV10 was 0.10 eV too high (11% of its size). On the same structures the error was 0.01 eV (1%) in rev-vdW-DF2, 0.01 eV (1%) in RPBE.", "In 97 random steps of this kind, searched with one potential, a second search with twice the tries found a path more than 0.1 eV lower, or one with no barrier, in 16, where barriers averaged 0.9 eV. Three slower ones hadn't ended, and neither search can find a mechanism that wasn't among its routes.", "On our structures, mostly of non-metals, VASP's single points repeated 133 of r²SCAN+rVV10's barriers to 0.008 eV on average (1% of their mean size), and 159 reaction energies to 0.012 eV (1%). A finer k-mesh moved such values by under 0.01 eV on average (under 1%), and by 0.17 eV at most.", "Energies are electronic ones, extrapolated to no smearing, with no zero-point, thermal or entropy terms and no spin–orbit coupling. They hold for this slab and coverage, and the slab's size wasn't varied for this case."], "doubts": ["Some of these results are doubtful; see the notes after them."], "reacting_bonds": {"site_and_mechanism": "from neighbouring sites", "bonds_to_form": ["H70–O66"], "bonds_free_to_break_or_stay": ["H70–Pt53", "H70–Pt56", "H70–Pt57", "O66–Pt60"]}, "outcome": "One saddle was found on the path. The path's largest rise is from the path's end to the products apart.", "values": [{"quantity": "barrier", "definition": "The energy of the saddle less that of the surface before the step.", "eV": {"r²SCAN+rVV10": 0.31, "rev-vdW-DF2": 0.22, "RPBE": 0.23}, "agreement": "The slab's 2 methods with dispersion span 0.09 eV, or 29% of r²SCAN+rVV10's value.", "zero_point_term_to_add_eV": {"r²SCAN+rVV10": 0.01}}, {"quantity": "reverse barrier", "definition": "The energy of the saddle less that of the path's end.", "eV": {"r²SCAN+rVV10": 0.83, "rev-vdW-DF2": 0.8, "RPBE": 0.92}, "agreement": "The slab's 2 methods with dispersion span 0.03 eV, or 4% of r²SCAN+rVV10's value.", "zero_point_term_to_add_eV": {"r²SCAN+rVV10": -0.19}}, {"quantity": "largest rise", "definition": "Each method's own largest rise from one state to a later one, between the reactants and the products, among the states that it calculated. In r²SCAN+rVV10 it's from the path's end to the products apart.", "eV": {"r²SCAN+rVV10": 0.7, "rev-vdW-DF2": 0.53, "RPBE": 0.23}, "agreement": "The slab's 2 methods with dispersion span 0.17 eV, or 24% of r²SCAN+rVV10's value.", "zero_point_term_to_add_eV": {"r²SCAN+rVV10": -0.05}}, {"quantity": "reaction energy", "definition": "The energy of the products apart less that of the surface before the step. It's negative where the step releases energy. The surface after was relaxed from this path's end, and may not be in its lowest form.", "eV": {"r²SCAN+rVV10": 0.18, "rev-vdW-DF2": -0.05, "RPBE": -0.79}, "agreement": "The slab's 2 methods with dispersion disagree on the sign, and span 0.23 eV, or 128% of r²SCAN+rVV10's value. RPBE, without dispersion, has the opposite sign to r²SCAN+rVV10.", "zero_point_term_to_add_eV": {"r²SCAN+rVV10": 0.15}}, {"quantity": "reaction energy before anything leaves", "definition": "The energy of the path's end less that of the surface before the step.", "eV": {"r²SCAN+rVV10": -0.52, "rev-vdW-DF2": -0.58, "RPBE": -0.68}, "agreement": "The slab's 2 methods with dispersion agree on the sign, and span 0.06 eV, or 12% of r²SCAN+rVV10's value. RPBE, without dispersion, has the same sign as r²SCAN+rVV10.", "zero_point_term_to_add_eV": {"r²SCAN+rVV10": 0.2}}, {"quantity": "desorption energy of what leaves", "definition": "The energy of the products apart less that of the path's end. It includes the surface's relaxation afterwards, and no barrier to it was searched for.", "eV": {"r²SCAN+rVV10": 0.7, "rev-vdW-DF2": 0.53, "RPBE": -0.11}, "agreement": "The slab's 2 methods with dispersion agree on the sign, and span 0.17 eV, or 24% of r²SCAN+rVV10's value. RPBE, without dispersion, has the opposite sign to r²SCAN+rVV10.", "zero_point_term_to_add_eV": {"r²SCAN+rVV10": -0.05}}], "rate_constants": {"about": "log₁₀ of rates in s⁻¹ over one saddle at one site, by harmonic transition-state theory. Each takes its method's energies, and r²SCAN+rVV10's quantum vibrations of the atoms that the zero-point terms cover, with those under 50 cm⁻¹ raised to that. The spread is that of the methods with dispersion. It isn't the whole error, since tunnelling, other paths, anharmonic motion and the other atoms' entropy are left out. None is given where a barrier is too low for the theory, or from a molecule that the method binds by under 3kT. They haven't been checked against measurements, and aren't rates of growth or etching.", "tables": [{"of": "From the surface before the step over the saddle. Another stretch of the step rises by more than this barrier, so the whole step can be slower.", "rates": [{"celsius": 100, "log10_per_second": {"r²SCAN+rVV10": 8.1, "rev-vdW-DF2": 9.3, "RPBE": 9.1}, "spread_in_decades": 1.2}, {"celsius": 200, "log10_per_second": {"r²SCAN+rVV10": 9.1, "rev-vdW-DF2": 10.0, "RPBE": 9.9}, "spread_in_decades": 0.9}, {"celsius": 300, "log10_per_second": {"r²SCAN+rVV10": 9.7, "rev-vdW-DF2": 10.4, "RPBE": 10.4}, "spread_in_decades": 0.7}, {"celsius": 400, "log10_per_second": {"r²SCAN+rVV10": 10.2, "rev-vdW-DF2": 10.8, "RPBE": 10.7}, "spread_in_decades": 0.6}]}, {"of": "Backwards from the path's end over the saddle. The molecule can desorb instead, so this doesn't rank gases by how readily they react.", "rates": [{"celsius": 100, "log10_per_second": {"r²SCAN+rVV10": 3.4, "rev-vdW-DF2": 3.8, "RPBE": null}, "spread_in_decades": 0.4}, {"celsius": 200, "log10_per_second": {"r²SCAN+rVV10": 5.2, "rev-vdW-DF2": 5.5, "RPBE": null}, "spread_in_decades": 0.3}, {"celsius": 300, "log10_per_second": {"r²SCAN+rVV10": 6.4, "rev-vdW-DF2": 6.7, "RPBE": null}, "spread_in_decades": 0.3}, {"celsius": 400, "log10_per_second": {"r²SCAN+rVV10": 7.3, "rev-vdW-DF2": 7.5, "RPBE": null}, "spread_in_decades": 0.2}]}]}, "notes": ["A separate search over sites and conformers found no product of this equation alone that lies more than 0.05 eV below this path's."], "states": {"about": "All of these are r²SCAN+rVV10's, unless a key names another method. An atom's number is its place in the cell, and a bonded neighbour is any atom within about 1.3 times the sum of the covalent radii, which at a saddle can be a mere contact. Energies count from the surface before the step, with any arriving gas far away. An imaginary wavenumber is from DFT's curvature along a direction that the optimiser's model gave, so its size is a lower limit. Stiff vibrations are the harmonic ones above 1300 cm⁻¹, of the atoms around the reacting bonds alone. Where a molecule has no bound empty level, its LUMO is a state of its box. A d band's centre is taken from 10 eV below the Fermi level to 5 eV above. The dipole is the whole cell's, and is positive where its positive end is on top.", "in_order": [{"state": "the surface before the step", "is": "a minimum", "energy_eV": 0.0, "lengths_Å": {"H70–O66": 3.37, "H70–Pt53": 1.84, "H70–Pt56": 1.86, "H70–Pt57": 1.86, "O66–Pt60": 1.96}, "stiff_vibrations_per_cm": [1413, 1423, 1435, 2850, 2878, 3020], "bonded_neighbours_Å": {"Pt53": "H70 1.84, 9 Pt at 2.74 to 2.84", "Pt56": "H70 1.86, 9 Pt at 2.74 to 2.88", "Pt57": "H70 1.86, 9 Pt at 2.74 to 2.88", "Pt60": "O66 1.96, 9 Pt at 2.76 to 2.87", "O66": "C65 1.39, Pt60 1.96", "H70": "Pt53 1.84, Pt56 1.86, Pt57 1.86"}, "bader_charges_e": {"Pt53": -0.02, "Pt56": -0.01, "Pt57": -0.01, "Pt60": 0.29, "O66": -0.93, "H70": -0.06}, "work_function_eV": 5.55, "d_band_centres_from_the_fermi_level_eV": {"Pt53": -2.56, "Pt56": -2.55, "Pt57": -2.55, "Pt60": -2.85}, "dipole_e_Å": 0.15}, {"state": "the path's start", "is": "a minimum", "energy_eV": 0.02, "lengths_Å": {"H70–O66": 3.05, "H70–Pt53": 3.2, "H70–Pt56": 1.54, "H70–Pt57": 3.29, "O66–Pt60": 1.97}}, {"state": "the saddle", "is": "a saddle", "energy_eV": 0.31, "lengths_Å": {"H70–O66": 1.59, "H70–Pt53": 3.56, "H70–Pt56": 1.63, "H70–Pt57": 2.88, "O66–Pt60": 2.04}, "angles_deg": {"Pt53–H70–O66": 137, "Pt56–H70–O66": 142, "Pt57–H70–O66": 90, "Pt60–O66–H70": 83}, "imaginary_wavenumber_per_cm": 531, "stiff_vibrations_per_cm": [1422, 1443, 1453, 1525, 2868, 3003, 3053], "bonded_neighbours_Å": {"Pt53": "9 Pt at 2.77 to 2.80", "Pt56": "H70 1.63, 9 Pt at 2.76 to 2.86", "Pt57": "9 Pt at 2.75 to 2.82", "Pt60": "O66 2.04, 9 Pt at 2.77 to 2.88", "O66": "C65 1.41, Pt60 2.04", "H70": "Pt56 1.63"}, "bader_charges_e": {"Pt53": -0.05, "Pt56": -0.11, "Pt57": -0.03, "Pt60": 0.25, "O66": -0.94, "H70": 0.22}, "work_function_eV": 5.48, "dipole_e_Å": 0.2}, {"state": "the path's end", "is": "a minimum", "energy_eV": -0.52, "lengths_Å": {"H70–O66": 0.97, "H70–Pt53": 4.42, "H70–Pt56": 2.92, "H70–Pt57": 3.22, "O66–Pt60": 2.26}, "stiff_vibrations_per_cm": [1341, 1451, 1475, 1481, 2999, 3090, 3133, 3676], "bonded_neighbours_Å": {"Pt53": "9 Pt at 2.77 to 2.79", "Pt56": "9 Pt at 2.75 to 2.81", "Pt57": "9 Pt at 2.75 to 2.80", "Pt60": "O66 2.26, 9 Pt at 2.78 to 2.82", "O66": "H70 0.97, C65 1.44, Pt60 2.26", "H70": "O66 0.97"}, "bader_charges_e": {"Pt53": -0.06, "Pt56": -0.11, "Pt57": -0.08, "Pt60": 0.11, "O66": -1.08, "H70": 0.59}, "work_function_eV": 5.0, "dipole_e_Å": 0.48}, {"state": "the surface after the step", "is": "a minimum", "bonded_neighbours_Å": {"Pt53": "9 Pt at 2.78 to 2.79", "Pt56": "9 Pt at 2.78 to 2.79", "Pt57": "9 Pt at 2.78 to 2.79", "Pt60": "9 Pt at 2.78 to 2.79"}, "bader_charges_e": {"Pt53": -0.05, "Pt56": -0.05, "Pt57": -0.05, "Pt60": -0.05}, "work_function_eV": 5.82, "dipole_e_Å": 0.0}, {"state": "the leaving gas", "is": "a molecule of CH₄O", "lengths_Å": {"H70–O66": 0.96}, "stiff_vibrations_per_cm": [1376, 1476, 1495, 1508, 2987, 3036, 3113, 3831], "bonded_neighbours_Å": {"O66": "H70 0.96, C65 1.42", "H70": "O66 0.96"}, "bader_charges_e": {"O66": -1.11, "H70": 0.56}, "homo_lumo_gap_eV": {"r²SCAN+rVV10": 6.43}}]}, "structures": {"about": "Positions in Å of the reacting groups and the atoms that hold them, with the vacuum along +z. The slab is periodic in its plane, so two bonded atoms may be printed a cell apart. The minima and saddles are r²SCAN+rVV10's.", "the path's start": "Pt53 2.77 6.41 12.79; Pt56 4.13 4.00 12.92; Pt57 5.55 6.43 12.78; Pt60 6.95 4.01 12.89; C65 7.12 2.81 15.50; O66 7.09 4.04 14.85; H67 7.96 2.17 15.16; H68 7.25 3.01 16.57; H69 6.19 2.23 15.36; H70 4.07 4.02 14.46", "the saddle": "Pt53 2.82 6.40 12.79; Pt56 4.20 4.00 12.89; Pt57 5.59 6.43 12.76; Pt60 7.02 4.00 12.89; C65 6.75 2.91 15.62; O66 6.51 4.07 14.86; H67 7.81 2.63 15.60; H68 6.45 3.13 16.65; H69 6.15 2.05 15.26; H70 5.04 4.06 14.28", "the path's end": "Pt53 2.79 6.41 12.79; Pt56 4.16 4.00 12.79; Pt57 5.56 6.43 12.78; Pt60 6.97 4.01 12.83; C65 7.12 2.91 15.85; O66 6.80 4.10 15.09; H67 8.18 2.73 15.69; H68 6.92 3.10 16.90; H69 6.54 2.05 15.49; H70 5.85 4.27 15.16"}, "notes_on_the_results": {"doubts": ["The program warned of the electronic state or energy of the surface before the step (unconfirmed nonmagnetic state).", "The program warned of the electronic state or energy of the path's start (unconfirmed nonmagnetic state).", "The program warned of the electronic state or energy of the saddle (unconfirmed nonmagnetic state).", "The program warned of the electronic state or energy of the path's end (unconfirmed nonmagnetic state).", "The program warned of the electronic state or energy of the surface after the step (unconfirmed nonmagnetic state)."]}, "run_times": ["search for the lowest product with the learned potential PET-MAD and D3(BJ), 2 runs (70 atoms): 90 to 226 s each on 16 vCPUs (AMD EPYC).", "first guesses at the step's saddles with the learned potential PET-MAD and D3(BJ), 2 runs (70 atoms): 349 to 506 s each on 16 vCPUs (AMD EPYC).", "relaxations with a learned potential, and not DFT, 2 runs (64 to 70 atoms): 3 to 51 s each on one shared H100.", "checks of the proposed structures with the learned potential PET-MAD and D3(BJ), 3 runs (70 atoms): 15 to 78 s each on 8 vCPUs (AMD EPYC, Intel Xeon).", "r²SCAN+rVV10 relaxation in our DFT code, with the learned potential PET-MAD choosing the steps, 9 runs (64 to 70 atoms): 132 to 615 s each on 16 vCPUs (AMD EPYC, Intel Xeon).", "r²SCAN+rVV10 single point in our DFT code, with a search for lower electronic states, 12 runs (64 to 70 atoms): 1,340 to 4,265 s each on 16 vCPUs (AMD EPYC, Intel Xeon, Intel Xeon 6975P-C, Intel Xeon Platinum 8488C).", "r²SCAN+rVV10 relaxation of a molecule in our DFT code, with the learned potential PET-MAD choosing the steps, 2 runs (6 atoms): 25 to 32 s each on 8 vCPUs (AMD EPYC, Intel Xeon).", "r²SCAN+rVV10 single point of a molecule in our DFT code, with a search for lower electronic states, 2 runs (6 atoms): 20 to 53 s each on 8 vCPUs (AMD EPYC, Intel Xeon).", "search for the step's paths with the learned potential PET-MAD and D3(BJ) (70 atoms): 2,048 s on 16 vCPUs (AMD EPYC).", "searches for saddles and their ends with a learned potential, and not DFT, 3 runs (70 atoms): 9 to 150 s each on one shared H100.", "turning groups about their bonds, with no energies: 2 s on 4 vCPUs (AMD EPYC).", "r²SCAN+rVV10 search for saddles and their ends in our DFT code, with the learned potential PET-MAD choosing the steps (70 atoms): 2,793 s on 16 vCPUs (Intel Xeon).", "rev-vdW-DF2 single point of a molecule in our DFT code, with a search for lower electronic states (6 atoms): 48 s on 8 vCPUs (Intel Xeon).", "RPBE single point of a molecule in our DFT code, with a search for lower electronic states (6 atoms): 29 s on 8 vCPUs (Intel Xeon).", "rev-vdW-DF2 single point in our DFT code, with a search for lower electronic states (70 atoms): 482 s on 16 vCPUs (Intel Xeon).", "RPBE single point in our DFT code, with a search for lower electronic states (70 atoms): 770 s on 16 vCPUs (Intel Xeon).", "rev-vdW-DF2 single points on 3 structures in our DFT code, with a search for lower electronic states (70 atoms): 2,224 s on 16 vCPUs (Intel Xeon Platinum 8488C).", "RPBE single points on 3 structures in our DFT code, with a search for lower electronic states (70 atoms): 2,175 s on 16 vCPUs (Intel Xeon).", "r²SCAN+rVV10 force constants by finite differences in our DFT code, 4 runs (64 to 70 atoms): 1,581 to 3,091 s each on 16 vCPUs (AMD EPYC, Intel Xeon).", "r²SCAN+rVV10 force constants by finite differences in our DFT code (6 atoms): 293 s on 8 vCPUs (Intel Xeon)."]}